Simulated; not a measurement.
{"formula": "MnSb", "space_group": "P6_3/mmc", "property": "Raman spectrum", "method": {"name": "harmonic modes at Γ, from force constants by displacements in r²SCAN", "program": "The DFT code, with our own scripts for the modes and their symmetries", "known_error": "In our tests on 8 metals, half of 23 measured Raman lines were met within 2.1%, but three were 13 to 15% off."}, "notes": ["The lines' areas aren't calculated.", "Scattering by magnons is left out.", "The k-points can move a metal's low modes far: in our tests a denser mesh raised one by half in one metal, and made a large imaginary one real in another.", "The values leave out spin–orbit coupling.", "The remaining notes are on the crystal's structure and ground state.", "r²SCAN can give a metal moments that are too large, or that the real one lacks, and can choose the wrong order.", "r²SCAN's large moments on Mn made several metals' volumes over 5% too large in our tests."], "caution": "Some of these results are doubtful; see the notes after them.", "values": {"lines_allowed_by_symmetry": 1, "strongest_line_cm-1": 113, "strongest_line_percent_of_area": null, "strongest_line_efficiency_1e-9_per_cm_per_sr": null, "total_efficiency_1e-9_per_cm_per_sr": null, "lines": [{"frequency_cm-1": 113, "symmetry": "E2g", "kinetic_energy_and_motion": "Sb 100%"}], "optical_modes_by_where_symmetry_allows_them": {"Raman": "E2g", "infrared": "A2u + E1u", "neither Raman nor infrared": "B1g + B2u + E2u"}}, "structure": {"cell": {"a": 4.147, "c": 5.804}, "sites": [["Mn", "2a", 0, 0, 0], ["Sb", "2c", "1/3", "2/3", 0.25]], "relaxed_in": "r²SCAN", "starting_structure": "a measured one from the Crystallography Open Database"}, "ground_state": {"method": "r²SCAN", "program": "dft", "energy_above_hull_meV_per_atom": 0, "magnetic_order": "ferromagnetic"}, "notes_on_the_results": {"notes": ["In r²SCAN the crystal has no gap, so any laser would be in resonance.", "A separate calculation of its harmonic spectrum, by frozen waves, found no imaginary mode at its own wavevectors."]}, "run_times": {"this_property": ["r²SCAN finite-difference Γ-point phonons with their ground state (4 atoms, 3,072 k-points, spin-polarised): 3.4 min on 16 vCPUs (AMD EPYC)."]}}